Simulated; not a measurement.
{"formula": "Ba6IrF", "space_group": "R-3", "property": "magnetic ground state among collinear orders", "method": {"name": "r²SCAN", "program": "dft", "known_error": "On metals with no moment on V to Ni or in an f shell in our tests, it told rightly whether a magnet has a net moment or is an antiferromagnet in 4 of 7, gave moments to 7 of 18 that have no magnetic order, and made weak magnets' moments several times too large. Its competing phases and elements may have used any of our builds. Put on one zero, their energies agreed within 0.13 meV per atom in nine of ten, but about one magnetic run in fifty ended in another state."}, "notes": ["The moments are spins alone, and a site's is that within a sphere whose radius is about 0.4 of its atom's shortest bond.", "The values leave out spin–orbit coupling.", "r²SCAN can give a metal moments that are too large, or that the real one lacks, and can choose the wrong order."], "caution": "Some of these results are doubtful; see the notes after them.", "values": {"magnetic_order": "ferromagnetic", "kind_of_order_is_decided_in_this_method": false, "net_moment_μB_per_formula_unit": 0.09, "magnetisation_T": 0.003, "site_moments_μB": {"Ir": 0.12}, "spin_polarisation_at_fermi_level_percent": -27, "list_of_orders": [{"order": "parallel spins", "energy_meV_per_magnetic_atom": 0}, {"order": "no moments", "energy_meV_per_magnetic_atom": 83}]}, "structure": {"cell": {"a": 7.677, "c": 21.528}, "sites": [["Ba", "18f", -0.0001, 0.3552, 0.2511], ["Ir", "3a", 0, 0, 0], ["F", "3b", 0, 0, 0.5]], "relaxed_in": "r²SCAN", "starting_structure": "a calculated one from the Alexandria database"}, "ground_state": {"method": "r²SCAN", "program": "dft", "energy_above_hull_meV_per_atom": 105}, "notes_on_the_results": {"notes": ["By their coarse meshes of k-points, the list's energies can be several meV off.", "The polarisation is averaged over about 0.1 eV, and is negative since it favours the minority spin.", "The magnetic order is undecided, since no order with opposed spins was tried. The values are for parallel spins.", "This is the lowest state found from two collinear starts. The list's distances and energies, per Ir, are from rougher runs with fewer k-points, on the structure relaxed from parallel spins. With the two compared states relaxed and with the full k-points, the best other state lies 78 meV per Ir higher."]}}